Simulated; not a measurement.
{"formula": "LaCuMnSe3", "space_group": "P2_1/m", "property": "Bader charges", "method": {"name": "r²SCAN, with Bader's analysis of the density", "program": "our DFT code", "known_error": "In our tests on over 100 crystals, our DFT code's and VASP's mean charges of an element differed by 0.01 e in the median, and by about 0.3 e at most, in perchlorates, where our DFT code's match a calculation with all the electrons."}, "notes": ["Sites are numbered by element in the order of the structure's list, and are given only where an element's atoms differ by 0.05 e or more.", "A Bader charge is not an oxidation state: in a salt it's usually smaller, and in an alloy it also counts how the atoms share the space.", "Our own script averages the atoms' charges, and gives any maximum of the density on a bond between two like atoms of a non-metal or metalloid to those atoms.", "The remaining notes are on the crystal's structure and ground state.", "r²SCAN can choose the wrong magnetic order, or give one to a crystal that really has none."], "caution": "The crystal's structure or ground state is in some doubt; see the notes after the results.", "values": {"mean_charges_e": {"La": 1.81, "Cu": 0.3, "Mn": 1.2, "Se": -1.1}, "charges_of_unlike_sites_e": {"Se1": -1.16, "Se2": -1.19, "Se3": -0.96}, "mean_basin_volumes_Å3": {"La": 21.8, "Cu": 13.0, "Mn": 12.6, "Se": 29.7}}, "structure": {"cell": {"a": 7.999, "b": 4.011, "c": 8.756, "beta": 103.53}, "sites": [["La", "2e", 0.1911, 0.25, 0.244], ["Cu", "2e", 0.0772, 0.25, 0.5791], ["Mn", "2e", 0.6646, 0.25, 0.1546], ["Se", "2e", 0.1014, 0.25, 0.8641], ["Se", "2e", 0.5657, 0.25, 0.8433], ["Se", "2e", 0.7589, 0.25, 0.4765]], "relaxed_in": "r²SCAN", "starting_structure": "a calculated one from the Alexandria database"}, "ground_state": {"method": "r²SCAN", "program": "our DFT code", "energy_above_hull_meV_per_atom": 24, "magnetic_order": "antiferromagnetic"}, "notes_on_the_results": {"notes": ["The remaining notes are on the crystal's structure and ground state.", "Without a U, the gap in r²SCAN of a compound with moments on an open d shell can be several times too narrow."]}, "run_times": {"this_property": ["Our DFT code, r²SCAN single point with Bader charges (24 atoms, 80 k-points, spin-polarised): 1.7 min on 16 vCPUs (AMD EPYC)."]}}